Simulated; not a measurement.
{"formula": "Ta0.75Nb2.25B2", "space_group": "P4/mbm", "property": "random alloy", "of": {"alloy": "(Ta1-xNbx)3B2", "x": 0.75}, "method": {"name": "r²SCAN on a special quasirandom cell of 60 atoms, at 0 K and without the entropy of mixing", "program": "The DFT code, and icet 4.0 for the arrangement", "known_error": "We have no test on such alloys, and in our tests on eight alloys of two metals, the mixing energy missed the measured or fitted one by 17 meV per atom on average, and by 48 in Cu–Au."}, "notes": ["Neither end member was found to have moments, and the cell was calculated without spin.", "Ta is spread evenly over 2 kinds of site, though real atoms may prefer one.", "The formation energy is relative to bcc Ta, bcc Nb and α-rhombohedral B."], "structure": {"cell": {"a": 6.199, "c": 3.293}, "sites": [[{"Ta": 0.25, "Nb": 0.75}, "2a", 0, 0, 0], [{"Ta": 0.25, "Nb": 0.75}, "4h", 0.1781, 0.6781, 0.5], ["B", "4g", 0.3939, 0.8939, 0]], "relaxed_in": "r²SCAN", "starting_structure": "one between the relaxed Ta3B2 and Nb3B2, both begun in the structure of Ta3B2, which is a calculated one from the Materials Project"}, "values": {"mixing_energy_meV_per_atom": -0.1, "interaction_parameter_eV_per_shared_site": -0.001, "formation_energy_eV_per_atom": -0.72, "density_g_per_cm3": 9.61, "volume_Å3_per_atom": 12.66, "volume_above_vegards_law_percent": 0.0}, "ground_state": {"method": "r²SCAN", "program": "dft", "energy_above_hull_meV_per_atom": 3}, "notes_on_the_results": {"notes": ["Among measured and predicted phases the hull is of TaNb2B2 (P4/mbm) and Nb3B2 (P4/mbm), and lies 3 meV per atom below the end members in this structure, from which the mixing energy is taken.", "The mixing energy takes the end members on the cell's own k-points, and would be 0.1 meV per atom with them on their usual meshes. In our tests on small cells of metals, the k-points left errors of up to 4 meV per atom in the mixing energy.", "The structure is the supercell's average, in Ta3B2's symmetry, and the atoms lie up to 0.02 Å from its sites. A learned potential took the relaxation's first steps, and DFT finished it."]}, "run_times": {"this_property": ["r²SCAN single point, 5 runs (10 atoms): from 6 s (72 k-points, spin-polarised) to 11 s (640 k-points) on 4 vCPUs (AMD EPYC), summing to 40 s.", "r²SCAN single point (10 atoms, 840 k-points): 21 s on 16 vCPUs (AMD EPYC).", "r²SCAN relaxation (10 atoms, 300 k-points, 5 steps): 9 s on 4 vCPUs (AMD EPYC).", "r²SCAN relaxation (10 atoms, 640 k-points, 6 steps): 8 s on 16 vCPUs (AMD EPYC).", "r²SCAN single point with band energies (10 atoms, 350 k-points, bands at 183 k-points): 6 s on 16 vCPUs (AMD EPYC).", "r²SCAN single point with density of states (10 atoms, 225 k-points, 1,800-point k-mesh for the density of states): 8 s on 4 vCPUs (AMD EPYC).", "r²SCAN+SOC single point with density of states (10 atoms, 225 k-points, 1,800-point k-mesh for the density of states): 15 s on 16 vCPUs (AMD EPYC).", "The learned potential PET-MAD, first guess at the structure, which DFT may not use (10 atoms): 8 s on 4 vCPUs (AMD EPYC).", "r²SCAN single point, 11 runs: from 6 s (10 atoms, 252 k-points, light settings) to 21 s (20 atoms, 128 k-points, spin-polarised, light settings) on 4 vCPUs (Intel Xeon), summing to 2.0 min.", "r²SCAN single point, 4 runs: from 9 s (20 atoms, 160 k-points, spin-polarised, light settings) to 2.7 min (60 atoms, 140 k-points) on 16 vCPUs (Intel Xeon), summing to 3.6 min.", "r²SCAN relaxation (10 atoms, 300 k-points, 5 steps): 10 s on 4 vCPUs (Intel Xeon).", "r²SCAN relaxation (60 atoms, 60 k-points, 4 steps): 3.0 min on 16 vCPUs (Intel Xeon).", "r²SCAN single point with band energies (10 atoms, 350 k-points, bands at 183 k-points): 5 s on 16 vCPUs (Intel Xeon).", "The learned potential PET-MAD, relaxations of the shaken end members, with the choice of their supercell (60 atoms): 18 s on 4 vCPUs (AMD EPYC).", "icet and the learned potential PET-MAD, search for a special quasirandom structure, and its relaxation to start DFT from (60 atoms): 19 s on 4 vCPUs (AMD EPYC).", "Together these used 2.2 vCPU-hours.", "Of these, the runs added for a random alloy's supercell (methods run: r²SCAN, a learned potential) used 2.2 vCPU-hours.", "A calculation may also rest on runs that weren't added for it.", "Its runs, timed or not, include those on its pure end members."]}}